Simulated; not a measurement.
{"material": "amorphous C₈₀Si₂₀ at 3.013 g/cm³", "nominal_atomic_percent": {"C": 80.0, "Si": 20.0}, "how_its_cells_were_made": "Learned potentials (NEPs) cooled 6 melts of about 100 atoms (starting temperature 4400 to 4800 K) at 10 to 170 K/ps, at the stated density. Of several coolings of each, the amorphous one of lowest energy was annealed by the learned potential PET-MAD. The amorphous ones were 5 from NEP89. VASP, in r²SCAN+rVV10 without spin, then relaxed each glass's atoms at 0 K. Springs hindered gas molecules from forming while it was hot. The density is an input. So fast a quench leaves far more dangling bonds than a real film has, and the composition may really crystallise or unmix.", "remarks": ["Some of these results are doubtful; see the notes after them."], "cell": "Number 3 of 5. One cell's values scatter about the glass's.", "atoms_in_the_cell": {"C": 80, "Si": 20}, "structure": {"method": "A learned potential's quench, last relaxed in r²SCAN+rVV10 by our DFT code.", "cubic_cell_side_angstrom": 9.432, "positions_angstrom": {"C": [[1.25, 9.3, 5.14], [2.78, 1.6, 0.22], [1.45, 9.21, 3.62], [1.3, 1.33, 0.69], [8.91, 3.97, 4.14], [8.33, 7.89, 5.54], [0.71, 3.23, 4.51], [7.36, 1.3, 1.06], [5.65, 5.15, 0.87], [5.93, 2.59, 4.2], [5.09, 2.11, 1.8], [5.62, 0.15, 3.97], [1.99, 5.47, 7.12], [6.9, 1.06, 6.11], [4.02, 4.82, 8.25], [3.67, 3.63, 4.44], [5.05, 8.42, 7.58], [1.02, 1.94, 4.35], [4.12, 9.03, 3.76], [4.61, 3.53, 2.43], [7.52, 1.65, 2.59], [1.41, 4.17, 6.68], [2.99, 3.0, 9.17], [3.61, 0.65, 6.76], [3.72, 1.3, 1.51], [6.01, 1.58, 3.14], [4.77, 9.37, 6.56], [1.28, 1.69, 2.17], [5.17, 3.77, 3.89], [1.55, 4.03, 5.36], [2.94, 5.89, 5.93], [8.96, 8.46, 6.89], [4.71, 4.94, 1.83], [2.64, 4.81, 4.76], [4.39, 6.07, 6.3], [8.17, 1.93, 8.11], [2.09, 4.2, 9.43], [0.56, 0.96, 3.25], [6.15, 6.4, 0.26], [7.39, 5.15, 6.17], [2.82, 7.48, 1.58], [4.07, 3.44, 8.44], [0.69, 3.74, 8.96], [4.25, 8.35, 8.76], [2.2, 5.43, 3.41], [5.9, 1.81, 8.54], [8.23, 8.47, 0.33], [5.16, 2.79, 6.39], [7.3, 5.35, 7.66], [2.82, 1.69, 2.68], [7.01, 1.1, 7.7], [0.31, 2.56, 0.42], [8.91, 2.65, 7.11], [8.4, 2.0, 0.06], [0.88, 7.82, 7.16], [6.12, 2.09, 0.6], [2.83, 0.56, 3.76], [3.12, 1.67, 5.91], [3.24, 3.12, 3.01], [0.93, 6.11, 3.31], [2.09, 1.17, 5.01], [5.87, 0.07, 5.53], [6.18, 6.24, 8.12], [5.04, 6.78, 5.16], [5.09, 2.64, 7.8], [1.54, 8.33, 8.46], [1.75, 8.12, 5.87], [4.89, 5.68, 7.5], [7.13, 9.17, 1.09], [6.28, 7.66, 7.54], [3.9, 2.74, 5.62], [3.89, 7.53, 4.36], [8.47, 0.7, 3.39], [2.7, 5.36, 8.58], [9.17, 5.55, 3.95], [0.53, 3.02, 1.85], [6.35, 2.41, 5.6], [0.68, 6.28, 7.19], [2.71, 7.29, 5.36], [0.56, 3.43, 7.53]], "Si": [[8.97, 5.37, 8.54], [7.94, 3.47, 5.73], [1.19, 7.78, 2.43], [5.58, 8.16, 0.66], [8.74, 0.25, 5.39], [7.67, 6.34, 3.07], [8.03, 6.63, 0.77], [3.66, 6.33, 2.72], [1.96, 4.16, 2.03], [6.12, 5.36, 4.55], [6.95, 3.84, 0.47], [3.97, 8.88, 1.93], [7.67, 8.77, 8.07], [7.26, 8.71, 3.0], [2.93, 0.19, 8.37], [2.82, 7.18, 9.2], [6.52, 7.8, 5.73], [8.27, 3.38, 2.5], [0.56, 8.95, 0.49], [8.91, 6.2, 5.68]]}}, "density": {"method": "It's an input.", "g_per_cm3": 3.01}, "pressure": {"method": "The static pressure at that density, in r²SCAN+rVV10 by our DFT code.", "known_error": "It was within 1.5 GPa of VASP's in 19 films. It depends on the quench, and isn't a prediction of a deposited film's stress.", "gpa": 4.5}, "thermal_conductivity": {"method": "Calculated by the harmonic theory of Allen and Feldman, in r²SCAN+rVV10 without spin, by our plane-wave PAW DFT code. That relaxed the cell's atoms again at its volume, to 0.003 eV/Å, and found its force constants by perturbation theory, at 500 eV and the k-point (¼, ¼, ¼). They were interpolated to 4×4×4 wavevectors. The long-ranged forces of the Born charges are left out in this cell, where the filled and empty levels at that k-point, which may be a defect's, lie within 0.5 eV, and the levels there are smeared by 0.05 eV. A mode's diffusivity sums its couplings to the others by the heat flux, and we gave that sum's delta function a Gaussian's standard deviation of 2.4 meV, which is four spacings of the lower half of the modes. The modes have Bose–Einstein statistics, and the structure is frozen at every temperature. Anharmonicity, the long free paths of sound waves, any electrons' heat and a film's interfaces are left out.", "known_error": "It failed its check, and can read far too low. For 17 films of silicon nitride, silicon and carbon at room temperature, it gave a median 0.7 of the measured value, and 0.4 to 1.0 for eight in ten. It told them apart no better than one constant does. Hydrogenated silicon came out at a third of the measured value, and a bulk diamond-like carbon at under a tenth. Three carbon films read 0.8 to 1.5 at room temperature, and 0.4 to 0.9 at 100 K.", "cautions": ["Some of these results are doubtful; see the notes after them."], "at_300_k_w_per_m_k": 1.42, "along_x_y_and_z_at_300_k_w_per_m_k": [1.4, 1.37, 1.5], "by_temperature_w_per_m_k": {"100 K": 0.444, "150 K": 0.762, "200 K": 1.03, "250 K": 1.25, "300 K": 1.42, "400 K": 1.66, "500 K": 1.81, "600 K": 1.9}, "notes_on_the_results": {"cautions": ["In this cell, halving or doubling the Gaussian changes the value at 300 K by 13%.", "In this cell, halving or doubling the Gaussian changes the value at 100 K by 34%."]}}, "notes_on_the_results": {"remarks": ["1 of the 6 melts ended with crystallites or stacked layers, and is left out."]}, "run_times": ["r²SCAN+rVV10 relaxation, perturbation theory and Allen–Feldman sums in our DFT code (100 atoms): 349 s on 16 vCPUs (AMD EPYC)."]}